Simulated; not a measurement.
{"material": "amorphous Ga₀.₈Al₀.₂O₁.₅ on monolayer MoTe₂", "family": "amorphous insulators on monolayer channels", "design": {"channel": "MoTe2", "host": "Ga", "guest": "Al", "share": 0.2, "nitrogen": 0}, "what": "one periodic stack of amorphous Ga₀.₈Al₀.₂O₁.₅ and monolayer MoTe₂, with two interfaces", "formula": "Al14Ga56Mo12H8O109Te24", "method": "A stack is periodic, with one perfect trigonal prismatic sheet of 12 formula units between the two faces of a film of the insulator. The film was melted and quenched alone by the learned potential PET-MAD, with every mass set to 25 u, and four hydrogens on each face, which extra anions balance (two H₂O in an oxide). Restraints kept it within 21 Å, the anions apart, and each hydrogen on an anion near its face. That potential, with D3's dispersion, laid the sheet on the film and set the stack's height. Then r²SCAN+rVV10 relaxed its atoms for up to about eight steps at Γ, and r²SCAN at one other k-point lined up the sheet and the film's middle by the potentials at their atoms. The insulator's edges are medians over 6 cells of the glass alone, which PET-MAD quenched and r²SCAN relaxed. They are from PBE0 with 1/ε∞ of exact exchange, in one snapshot of PET-MAD's zero-point and 300 K vibrations. The sheet is cut from the 2H crystal, as r²SCAN+rVV10 relaxes that. Its edges are the free sheet's in HSE06, each moved as spin–orbit coupling moves r²SCAN's. The code is our DFT code, but for the crystal, the spin–orbit shifts and the glass's ε∞, which are VASP's.", "check_against_measurements": {"summary": "This method failed its check, against 20 barriers for holes by photoemission on MoS₂ and WS₂ of one or more layers. A change of insulator was 1.31 eV off (root mean square), where 0.5 was allowed and predicting no change gives 1.28. The values were 1.0 eV off, and the worst, one each of TiO₂ and ZnO, 2.5 eV. Three changes of channel on silica were 0.95 eV off, against 0.57. Six conduction edges by internal photoemission were from 0.4 eV too low to 1.4 eV too high. These figures are from before hydrogen was tethered to the anions in the melt. The channel's gap, which the barrier for electrons subtracts, is unchecked, as are the density, the permittivity and the bonds.", "properties": {}}, "caveats": ["The barriers rest on the dipoles of the film's faces, which the potential and the assumed amount of hydrogen set, and the standard errors leave that out. The potential feels no long-range field, and nothing keeps a film unpolarised. So a stack's barriers are for the film's middle, between faces whose own can differ by 2 eV. An insulator that is grown on a sheet may meet it quite differently, and its screening of the sheet's gap isn't included.", "A stack has a gap if r²SCAN gives it over 0.3 eV at its one k-point. The others are averaged in, and the mean is unsound if they are the majority.", "By our own rule, a cell is partly crystallised if its cations' strongest Bragg peak is over half a perfect crystal's. Glassy ones have 0.15 to 0.4 of it, and some lie between.", "The hybrid's gaps of these glasses can miss those of real films by about 2 eV either way. Silica's is 9.9 eV against a measured 8.9 (Afanas'ev and Stesmans, 2000).", "The quick quench leaves defects in some films, such as molecules of water, or silicon with under four anions."], "this_stack": {"electron_barrier_ev": 0.049, "hole_barrier_ev": 3.588, "r2scan_gap_at_one_k_point_ev": 1.266}, "mean_of_all_stacks": {"electron_barrier_ev": -0.2, "hole_barrier_ev": 3.839, "percent_with_a_gap": 93.75}, "partly_crystallised": false, "strongest_bragg_peak_of_the_cations": 0.202, "closest_pair_across_without_hydrogen": {"atoms": "Te–Al", "angstrom": 3.01}, "hydrogens_on_no_anion": 0, "quench_ps": 15.0, "structure_from_learned_potential": {"lattice_angstrom": [[12.271, 0.0, 0.0], [-6.135, 10.627, 0.0], [0.0, 0.0, 26.346]], "sites_fractional": [["Mo", 0.1559, 0.6459, 0.0582], ["Te", 0.822, 0.3132, 0.9894], ["Te", 0.8255, 0.3147, 0.126], ["Mo", 0.3248, 0.9806, 0.0607], ["Te", 0.9897, 0.6466, 0.9899], ["Te", 0.9903, 0.6468, 0.1268], ["Mo", 0.1584, 0.1495, 0.0586], ["Te", 0.8255, 0.8139, 0.9891], ["Te", 0.8205, 0.8117, 0.1241], ["Mo", 0.3215, 0.4781, 0.0556], ["Te", 0.9919, 0.1473, 0.9891], ["Te", 0.9895, 0.1488, 0.1251], ["Mo", 0.491, 0.8137, 0.0574], ["Te", 0.1558, 0.4811, 0.9879], ["Te", 0.1573, 0.479, 0.1251], ["Mo", 0.4897, 0.3133, 0.058], ["Te", 0.161, 0.983, 0.9928], ["Te", 0.1556, 0.9811, 0.1275], ["Mo", 0.6561, 0.6454, 0.0557], ["Te", 0.324, 0.3115, 0.9884], ["Te", 0.3242, 0.3163, 0.1261], ["Mo", 0.8232, 0.9807, 0.0571], ["Te", 0.4896, 0.6469, 0.988], ["Te", 0.4879, 0.6429, 0.1229], ["Mo", 0.6576, 0.1466, 0.0587], ["Te", 0.3231, 0.8153, 0.991], ["Te", 0.3247, 0.8111, 0.1271], ["Mo", 0.824, 0.4808, 0.0579], ["Te", 0.4895, 0.144, 0.9916], ["Te", 0.4922, 0.1489, 0.1274], ["Mo", 0.9908, 0.8132, 0.0585], ["Te", 0.656, 0.4771, 0.9885], ["Te", 0.6569, 0.4818, 0.1254], ["Mo", 0.9909, 0.315, 0.0566], ["Te", 0.657, 0.9811, 0.9892], ["Te", 0.657, 0.9789, 0.126], ["O", 0.8119, 0.9225, 0.416], ["O", 0.453, 0.1599, 0.7703], ["O", 0.6789, 0.6261, 0.7678], ["O", 0.6073, 0.121, 0.832], ["Ga", 0.7161, 0.6584, 0.3195], ["Al", 0.9904, 0.7367, 0.4755], ["Ga", 0.2043, 0.7928, 0.393], ["O", 0.0495, 0.7338, 0.6817], ["O", 0.1394, 0.6274, 0.361], ["O", 0.8887, 0.9804, 0.2239], ["Ga", 0.6759, 0.1654, 0.7703], ["Al", 0.7757, 0.6822, 0.7082], ["Ga", 0.7486, 0.8384, 0.2431], ["O", 0.3288, 0.5395, 0.2324], ["O", 0.8075, 0.3673, 0.4104], ["Ga", 0.4777, 0.6629, 0.2588], ["O", 0.9704, 0.5321, 0.6082], ["Ga", 0.2449, 0.387, 0.6086], ["O", 0.5048, 0.8158, 0.7087], ["O", 0.0402, 0.3411, 0.378], ["O", 0.9631, 0.3421, 0.5667], ["O", 0.2825, 0.245, 0.7913], ["O", 0.519, 0.583, 0.4095], ["O", 0.2792, 0.7487, 0.8584], ["O", 0.0433, 0.5184, 0.864], ["O", 0.8654, 0.4873, 0.3202], ["O", 0.6318, 0.4876, 0.48], ["Ga", 0.0337, 0.5843, 0.304], ["Al", 0.7118, 0.4051, 0.3681], ["O", 0.7839, 0.2891, 0.628], ["O", 0.5926, 0.7817, 0.2178], ["O", 0.5426, 0.2404, 0.636], ["O", 0.161, 0.1511, 0.383], ["O", 0.046, 0.1606, 0.4755], ["O", 0.039, 0.4164, 0.4748], ["O", 0.8284, 0.6572, 0.5762], ["Ga", 0.5092, 0.9452, 0.548], ["O", 0.6842, 0.4271, 0.5801], ["O", 0.2855, 0.0048, 0.8486], ["O", 0.64, 0.7522, 0.5816], ["O", 0.3193, 0.0764, 0.5871], ["Ga", 0.7754, 0.9598, 0.3536], ["Ga", 0.0079, 0.074, 0.2688], ["Ga", 0.4, 0.761, 0.7655], ["O", 0.563, 0.4018, 0.816], ["Ga", 0.2092, 0.4271, 0.2726], ["Ga", 0.7773, 0.2063, 0.5631], ["O", 0.4009, 0.6178, 0.5196], ["O", 0.6482, 0.7156, 0.478], ["Ga", 0.0131, 0.0013, 0.4983], ["Ga", 0.0342, 0.8273, 0.3033], ["O", 0.352, 0.3398, 0.4553], ["O", 0.5122, 0.819, 0.4284], ["Al", 0.5949, 0.2587, 0.5685], ["O", 0.0192, 0.9701, 0.8234], ["Ga", 0.4337, 0.0851, 0.3997], ["O", 0.7764, 0.8184, 0.8505], ["O", 0.8471, 0.5011, 0.7899], ["O", 0.4957, 0.7145, 0.8096], ["Ga", 0.9946, 0.4915, 0.5308], ["Ga", 0.4917, 0.3316, 0.4652], ["Ga", 0.3607, 0.0179, 0.7296], ["O", 0.9237, 0.2117, 0.6652], ["Al", 0.4023, 0.2388, 0.6527], ["O", 0.3841, 0.1286, 0.3414], ["Ga", 0.0582, 0.7998, 0.7417], ["Ga", 0.3902, 0.8083, 0.6589], ["O", 0.6964, 0.5473, 0.3732], ["O", 0.8479, 0.1071, 0.5579], ["O", 0.1849, 0.0927, 0.5204], ["Ga", 0.7195, 0.5339, 0.8113], ["O", 0.3038, 0.0966, 0.6823], ["O", 0.0547, 0.8084, 0.5351], ["Ga", 0.9005, 0.8418, 0.4056], ["O", 0.482, 0.2323, 0.521], ["Al", 0.4662, 0.5195, 0.6866], ["Ga", 0.1941, 0.5667, 0.8358], ["O", 0.6201, 0.6546, 0.6797], ["O", 0.7917, 0.5474, 0.6888], ["O", 0.7088, 0.3005, 0.7268], ["Ga", 0.818, 0.5355, 0.621], ["O", 0.0133, 0.0873, 0.7317], ["O", 0.9891, 0.4556, 0.6989], ["Ga", 0.1786, 0.5076, 0.385], ["Al", 0.7092, 0.7915, 0.6411], ["O", 0.7916, 0.1601, 0.4493], ["Ga", 0.9557, 0.8226, 0.5908], ["O", 0.4335, 0.7078, 0.3235], ["O", 0.6018, 0.0707, 0.7051], ["O", 0.4637, 0.3709, 0.6992], ["O", 0.0693, 0.4606, 0.274], ["O", 0.2104, 0.8069, 0.6013], ["O", 0.7272, 0.2937, 0.5193], ["O", 0.7395, 0.8806, 0.7524], ["O", 0.9136, 0.565, 0.4989], ["O", 0.2891, 0.5726, 0.4364], ["Ga", 0.1148, 0.6645, 0.64], ["O", 0.3608, 0.9231, 0.5178], ["Ga", 0.6809, 0.2401, 0.4524], ["Ga", 0.6819, 0.9734, 0.7136], ["Ga", 0.4653, 0.1291, 0.8422], ["Ga", 0.0282, 0.2387, 0.5349], ["Ga", 0.4673, 0.6675, 0.5816], ["O", 0.5406, 0.5712, 0.2973], ["Ga", 0.9696, 0.6, 0.8386], ["O", 0.3691, 0.9016, 0.3766], ["Al", 0.9154, 0.8154, 0.8578], ["O", 0.2972, 0.2688, 0.6159], ["Ga", 0.7598, 0.5313, 0.5244], ["O", 0.1043, 0.002, 0.2872], ["O", 0.2366, 0.6236, 0.7682], ["Ga", 0.2529, 0.3829, 0.7852], ["O", 0.712, 0.8196, 0.3127], ["Ga", 0.9143, 0.9468, 0.7652], ["O", 0.5744, 0.2907, 0.4153], ["Ga", 0.8533, 0.4558, 0.7253], ["Ga", 0.6633, 0.7533, 0.8003], ["O", 0.8483, 0.792, 0.6531], ["O", 0.3411, 0.491, 0.7285], ["Ga", 0.1818, 0.5034, 0.7107], ["Ga", 0.076, 0.2218, 0.3534], ["O", 0.1211, 0.2517, 0.2813], ["O", 0.89, 0.7786, 0.3408], ["O", 0.0339, 0.8317, 0.8993], ["Ga", 0.3386, 0.0684, 0.5162], ["O", 0.7794, 0.6953, 0.2505], ["O", 0.3477, 0.9255, 0.6729], ["O", 0.2678, 0.4557, 0.3408], ["Ga", 0.4822, 0.8484, 0.3628], ["O", 0.1955, 0.9538, 0.7591], ["O", 0.549, 0.0749, 0.4437], ["O", 0.0884, 0.7413, 0.8033], ["O", 0.247, 0.6522, 0.6678], ["Al", 0.2439, 0.9553, 0.6332], ["Ga", 0.2258, 0.5184, 0.5015], ["O", 0.0972, 0.9589, 0.62], ["O", 0.9063, 0.7919, 0.7506], ["Ga", 0.9003, 0.0845, 0.6221], ["O", 0.0594, 0.7181, 0.2677], ["Ga", 0.9205, 0.3137, 0.4277], ["O", 0.1408, 0.8827, 0.36], ["Ga", 0.2179, 0.0575, 0.3447], ["O", 0.2865, 0.487, 0.8402], ["Al", 0.1849, 0.113, 0.5895], ["Al", 0.6721, 0.6092, 0.4351], ["Ga", 0.6462, 0.9923, 0.4406], ["O", 0.4037, 0.5313, 0.6254], ["O", 0.6455, 0.991, 0.3642], ["O", 0.801, 0.1233, 0.7583], ["O", 0.1357, 0.4127, 0.6469], ["O", 0.9264, 0.0864, 0.3278], ["O", 0.6333, 0.933, 0.51], ["Al", 0.652, 0.2116, 0.6685], ["Al", 0.2464, 0.8559, 0.8201], ["O", 0.101, 0.3539, 0.7572], ["O", 0.0585, 0.1503, 0.5912], ["O", 0.3719, 0.8946, 0.7768], ["Ga", 0.7191, 0.8443, 0.5229], ["O", 0.8414, 0.6957, 0.4463], ["Ga", 0.4392, 0.562, 0.3508], ["Ga", 0.1982, 0.782, 0.5303], ["O", 0.6438, 0.3241, 0.3123], ["O", 0.1375, 0.7494, 0.4561], ["Al", 0.964, 0.3672, 0.6383], ["O", 0.3161, 0.0875, 0.4462], ["O", 0.7513, 0.9524, 0.6521], ["O", 0.5967, 0.1036, 0.5765], ["O", 0.1668, 0.6136, 0.5368], ["O", 0.4593, 0.2333, 0.8892], ["O", 0.1958, 0.38, 0.5415], ["O", 0.8859, 0.9043, 0.5436], ["Ga", 0.454, 0.3108, 0.7657], ["O", 0.034, 0.9089, 0.4488], ["Ga", 0.1905, 0.0666, 0.806], ["Ga", 0.4808, 0.672, 0.4575], ["O", 0.8465, 0.6421, 0.8576], ["O", 0.4573, 0.8127, 0.5962], ["Ga", 0.9665, 0.206, 0.7322], ["Ga", 0.2203, 0.1833, 0.4526], ["H", 0.7346, 0.6276, 0.2265], ["H", 0.9932, 0.3806, 0.2786], ["H", 0.5548, 0.2642, 0.3116], ["H", 0.8118, 0.4408, 0.2916], ["H", 0.435, 0.6299, 0.8238], ["H", 0.1114, 0.9107, 0.8966], ["H", 0.2983, 0.7637, 0.8943], ["H", 0.5041, 0.3158, 0.8731]]}, "structure_after_r2scan": {"lattice_angstrom": [[12.271, 0.0, 0.0], [-6.135, 10.627, 0.0], [0.0, 0.0, 26.346]], "sites_fractional": [["Mo", 0.1702, 0.6218, 0.0532], ["Te", 0.8364, 0.2906, 0.9826], ["Te", 0.8386, 0.2911, 0.1202], ["Mo", 0.3392, 0.9577, 0.0539], ["Te", 0.0048, 0.6216, 0.9853], ["Te", 0.003, 0.623, 0.121], ["Mo", 0.1724, 0.1268, 0.052], ["Te", 0.8418, 0.7934, 0.9821], ["Te", 0.8347, 0.7903, 0.1173], ["Mo", 0.3359, 0.456, 0.0506], ["Te", 0.0071, 0.1269, 0.9824], ["Te", 0.0039, 0.1254, 0.1189], ["Mo", 0.5071, 0.7906, 0.0514], ["Te", 0.1699, 0.4587, 0.9826], ["Te", 0.1699, 0.4543, 0.1202], ["Mo", 0.5031, 0.2898, 0.0513], ["Te", 0.1752, 0.9603, 0.9861], ["Te", 0.1705, 0.9582, 0.1211], ["Mo", 0.6705, 0.6225, 0.0488], ["Te", 0.3377, 0.2907, 0.9822], ["Te", 0.3383, 0.2924, 0.1202], ["Mo", 0.8383, 0.9598, 0.05], ["Te", 0.5026, 0.6231, 0.9817], ["Te", 0.5049, 0.6208, 0.1175], ["Mo", 0.6718, 0.124, 0.0519], ["Te", 0.337, 0.7905, 0.9859], ["Te", 0.3404, 0.7892, 0.1212], ["Mo", 0.8365, 0.4561, 0.0519], ["Te", 0.5034, 0.1208, 0.9842], ["Te", 0.5064, 0.1258, 0.1209], ["Mo", 0.0055, 0.7905, 0.052], ["Te", 0.6699, 0.4534, 0.9821], ["Te", 0.6698, 0.4586, 0.1189], ["Mo", 0.004, 0.2917, 0.0508], ["Te", 0.6708, 0.9586, 0.9822], ["Te", 0.673, 0.9577, 0.1193], ["O", 0.806, 0.9256, 0.4168], ["O", 0.4522, 0.1661, 0.7693], ["O", 0.6745, 0.6308, 0.7689], ["O", 0.6014, 0.1171, 0.8319], ["Ga", 0.7148, 0.6624, 0.3201], ["Al", 0.9842, 0.7375, 0.4769], ["Ga", 0.1985, 0.7945, 0.393], ["O", 0.0949, 0.7948, 0.6787], ["O", 0.1346, 0.6297, 0.3614], ["O", 0.8839, 0.9853, 0.2244], ["Ga", 0.6797, 0.1688, 0.7728], ["Al", 0.7743, 0.693, 0.711], ["Ga", 0.7459, 0.8418, 0.2425], ["O", 0.3267, 0.5387, 0.2325], ["O", 0.8081, 0.3732, 0.4123], ["Ga", 0.4753, 0.6628, 0.2573], ["O", 0.9675, 0.5611, 0.6078], ["Ga", 0.243, 0.3905, 0.6098], ["O", 0.5007, 0.8205, 0.7082], ["O", 0.0393, 0.3449, 0.3816], ["O", 0.9628, 0.3547, 0.5759], ["O", 0.2811, 0.255, 0.7932], ["O", 0.5134, 0.5852, 0.41], ["O", 0.2768, 0.7575, 0.8551], ["O", 0.0385, 0.5277, 0.8629], ["O", 0.8602, 0.4917, 0.3212], ["O", 0.6257, 0.4911, 0.4823], ["Ga", 0.0285, 0.5868, 0.3043], ["Al", 0.7093, 0.4096, 0.3708], ["O", 0.7845, 0.28, 0.6349], ["O", 0.5904, 0.7815, 0.2172], ["O", 0.5383, 0.2411, 0.639], ["O", 0.16, 0.1571, 0.3834], ["O", 0.0449, 0.1687, 0.4748], ["O", 0.023, 0.3955, 0.4845], ["O", 0.8136, 0.6627, 0.5738], ["Ga", 0.5052, 0.9508, 0.5488], ["O", 0.6855, 0.4288, 0.5836], ["O", 0.2893, 0.0076, 0.8508], ["O", 0.635, 0.756, 0.5819], ["O", 0.31, 0.0768, 0.5894], ["Ga", 0.7705, 0.9619, 0.3537], ["Ga", 0.0028, 0.0787, 0.269], ["Ga", 0.3957, 0.7677, 0.765], ["O", 0.5567, 0.4083, 0.8155], ["Ga", 0.2056, 0.4286, 0.2719], ["Ga", 0.7757, 0.2159, 0.5671], ["O", 0.3969, 0.6276, 0.5204], ["O", 0.643, 0.7195, 0.478], ["Ga", 0.0077, 0.0103, 0.4984], ["Ga", 0.0291, 0.8319, 0.304], ["O", 0.3485, 0.3442, 0.4572], ["O", 0.5051, 0.8209, 0.4289], ["Al", 0.5885, 0.2605, 0.571], ["O", 0.0204, 0.9602, 0.8393], ["Ga", 0.426, 0.0817, 0.4015], ["O", 0.7858, 0.8365, 0.8433], ["O", 0.8498, 0.5169, 0.7921], ["O", 0.4886, 0.7215, 0.811], ["Ga", 0.9889, 0.4982, 0.5384], ["Ga", 0.4872, 0.3341, 0.4668], ["Ga", 0.3518, 0.0244, 0.7298], ["O", 0.9367, 0.2036, 0.6714], ["Al", 0.3946, 0.2381, 0.6535], ["O", 0.3812, 0.1313, 0.3437], ["Ga", 0.055, 0.8148, 0.7418], ["Ga", 0.3868, 0.8196, 0.6593], ["O", 0.6924, 0.5511, 0.3747], ["O", 0.8489, 0.1211, 0.5571], ["O", 0.1808, 0.0969, 0.5199], ["Ga", 0.7148, 0.5368, 0.8126], ["O", 0.288, 0.0993, 0.6839], ["O", 0.0478, 0.8082, 0.5362], ["Ga", 0.8958, 0.8456, 0.4073], ["O", 0.477, 0.2368, 0.5237], ["Al", 0.4647, 0.5241, 0.6873], ["Ga", 0.1888, 0.5753, 0.8358], ["O", 0.6187, 0.6597, 0.6804], ["O", 0.8031, 0.565, 0.6915], ["O", 0.7107, 0.3076, 0.7305], ["Ga", 0.8134, 0.5527, 0.6227], ["O", 0.0238, 0.0904, 0.7626], ["O", 0.9881, 0.4645, 0.6984], ["Ga", 0.1776, 0.5114, 0.3833], ["Al", 0.7069, 0.795, 0.6409], ["O", 0.7848, 0.161, 0.4486], ["Ga", 0.9478, 0.8271, 0.5889], ["O", 0.4308, 0.7093, 0.3234], ["O", 0.6063, 0.0764, 0.7079], ["O", 0.4587, 0.3737, 0.699], ["O", 0.067, 0.465, 0.2751], ["O", 0.2143, 0.8141, 0.5999], ["O", 0.7246, 0.2993, 0.5212], ["O", 0.733, 0.8819, 0.7522], ["O", 0.909, 0.5652, 0.5003], ["O", 0.2793, 0.5725, 0.4375], ["Ga", 0.1133, 0.6774, 0.641], ["O", 0.3581, 0.9288, 0.5172], ["Ga", 0.6785, 0.244, 0.454], ["Ga", 0.6833, 0.9779, 0.7137], ["Ga", 0.4606, 0.1291, 0.8421], ["Ga", 0.0255, 0.2559, 0.5323], ["Ga", 0.4623, 0.6732, 0.5829], ["O", 0.5401, 0.5743, 0.2975], ["Ga", 0.9726, 0.6236, 0.8433], ["O", 0.3641, 0.9023, 0.3774], ["Al", 0.9083, 0.8116, 0.8713], ["O", 0.2951, 0.273, 0.6154], ["Ga", 0.7543, 0.5294, 0.5256], ["O", 0.0993, 0.0068, 0.2888], ["O", 0.2342, 0.6283, 0.7675], ["Ga", 0.2552, 0.3944, 0.7874], ["O", 0.7102, 0.8225, 0.3129], ["Ga", 0.8963, 0.9382, 0.7864], ["O", 0.5761, 0.2992, 0.4181], ["Ga", 0.8543, 0.4637, 0.7288], ["Ga", 0.6509, 0.7536, 0.7993], ["O", 0.8451, 0.7928, 0.6526], ["O", 0.3433, 0.5, 0.73], ["Ga", 0.1841, 0.5115, 0.7116], ["Ga", 0.0712, 0.2248, 0.3542], ["O", 0.115, 0.255, 0.2823], ["O", 0.887, 0.7809, 0.3433], ["O", 0.0339, 0.7834, 0.8919], ["Ga", 0.3334, 0.0723, 0.5186], ["O", 0.7832, 0.7034, 0.2521], ["O", 0.3575, 0.9469, 0.6703], ["O", 0.2653, 0.4588, 0.3404], ["Ga", 0.4774, 0.8492, 0.3626], ["O", 0.1909, 0.9655, 0.764], ["O", 0.5451, 0.0786, 0.4444], ["O", 0.0888, 0.7419, 0.7969], ["O", 0.2436, 0.6605, 0.6679], ["Al", 0.226, 0.9503, 0.6365], ["Ga", 0.2225, 0.5242, 0.5031], ["O", 0.0861, 0.9658, 0.6173], ["O", 0.9041, 0.8036, 0.7512], ["Ga", 0.9007, 0.0878, 0.6198], ["O", 0.0549, 0.7222, 0.2692], ["Ga", 0.9169, 0.3151, 0.4301], ["O", 0.137, 0.8868, 0.3608], ["Ga", 0.2144, 0.0613, 0.3452], ["O", 0.287, 0.5012, 0.8412], ["Al", 0.1808, 0.1188, 0.5885], ["Al", 0.6667, 0.6115, 0.4365], ["Ga", 0.6402, 0.9942, 0.4409], ["O", 0.4015, 0.5363, 0.6262], ["O", 0.6398, 0.9916, 0.3645], ["O", 0.8043, 0.1263, 0.7609], ["O", 0.1369, 0.4152, 0.6505], ["O", 0.9223, 0.0895, 0.3292], ["O", 0.6284, 0.9374, 0.5105], ["Al", 0.6488, 0.216, 0.6731], ["Al", 0.2417, 0.8655, 0.8171], ["O", 0.1023, 0.3594, 0.7583], ["O", 0.0581, 0.1614, 0.5885], ["O", 0.3644, 0.8996, 0.7731], ["Ga", 0.7125, 0.8473, 0.523], ["O", 0.8367, 0.6984, 0.4477], ["Ga", 0.4378, 0.5646, 0.3502], ["Ga", 0.1952, 0.7872, 0.53], ["O", 0.6399, 0.3235, 0.3159], ["O", 0.1323, 0.7541, 0.4565], ["Al", 0.9637, 0.3552, 0.6463], ["O", 0.3155, 0.0938, 0.4479], ["O", 0.752, 0.9571, 0.651], ["O", 0.5934, 0.1094, 0.5768], ["O", 0.1608, 0.6176, 0.5359], ["O", 0.4688, 0.2409, 0.8886], ["O", 0.1957, 0.3888, 0.5431], ["O", 0.8802, 0.9132, 0.5439], ["Ga", 0.4485, 0.3141, 0.7662], ["O", 0.0284, 0.914, 0.4506], ["Ga", 0.1677, 0.0768, 0.8052], ["Ga", 0.4751, 0.6742, 0.4578], ["O", 0.8282, 0.6421, 0.8613], ["O", 0.455, 0.8197, 0.5969], ["Ga", 0.9727, 0.2013, 0.7406], ["Ga", 0.2165, 0.1882, 0.453], ["H", 0.7568, 0.6393, 0.2263], ["H", 0.989, 0.3858, 0.2723], ["H", 0.5507, 0.2638, 0.3159], ["H", 0.8056, 0.4396, 0.2938], ["H", 0.425, 0.6362, 0.8252], ["H", 0.1152, 0.8591, 0.8933], ["H", 0.3113, 0.7783, 0.8892], ["H", 0.5066, 0.3221, 0.8714]]}, "definitions": "The barrier for holes is the channel's valence edge less the insulator's, and that for electrons is the insulator's conduction edge less the channel's. By our own rule, the glass's valence edge passes over one filled level for every 20 anions, which in oxides usually puts it 0.2 to 0.7 eV under the highest, and with nitrogen can put it further. Its conduction edge passes over up to as many empty levels that are spread over fewer than ten atoms.", "run_times": ["r²SCAN and HSE06 on the channel in our DFT code, 2 runs (3 to 12 atoms): 17 to 235 s each on 16 vCPUs (AMD EPYC, Intel Xeon).", "melt, quench and vibrations of the glass with PET-MAD, 6 runs (125 atoms): 2,249 to 2,821 s each on 4 vCPUs (AMD EPYC).", "r²SCAN relaxation of the glass in our DFT code, 6 runs (125 atoms): 115 to 425 s each on 16 vCPUs (AMD EPYC, Intel Xeon).", "levels of the glass in our DFT code, once with HSE06 and twice with dielectric-dependent PBE0, 6 runs (125 atoms): 427 to 849 s each on 16 vCPUs (AMD EPYC, Intel Xeon).", "melt and quench of the film with PET-MAD, 16 runs (187 atoms): 1,332 to 4,235 s each on 4 vCPUs (AMD EPYC, Intel Xeon).", "relaxation of the sheet on the film with PET-MAD and D3, 16 runs (223 atoms): 534 to 2,017 s each on 4 vCPUs (AMD EPYC).", "r²SCAN+rVV10 relaxation of the stack in our DFT code, 16 runs (223 atoms): 117 to 391 s each on 16 vCPUs (AMD EPYC, Intel Xeon)."]}